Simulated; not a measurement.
{"material": "amorphous P₀.₉Hf₀.₁O₂.₄₅ on 4H-SiC", "family": "amorphous insulators on GaN and silicon carbide", "design": {"channel": "4H-SiC", "host": "P", "guest": "Hf", "share": 0.1, "nitrogen": 0}, "what": "one cell of amorphous P₀.₉Hf₀.₁O₂.₄₅", "formula": "Hf3O76P28", "method": "Quenched from the melt with the learned potential PET-MAD, which also gave the vibrations, and relaxed with its cell in r²SCAN (our DFT code). The gap with vibrations is from one snapshot, so its difference from the gap at rest is noisy. A gap is at Γ. It passes over one filled level for every 20 anions, and up to as many empty ones that are spread over fewer than ten atoms. The optical permittivity is from r²SCAN in VASP.", "check_against_measurements": {"summary": "Barriers for holes were compared with 18 photoemission values from three groups, mostly of simple oxides on GaN. A change of insulator within one group's values was 0.63 eV off, against 1.03 eV for predicting no change, but among the metal oxides alone it was hardly better than predicting no change. Barriers for electrons failed the same check (1.6 eV off, no better than no change), and oxynitrides, the interface's own dipole and the other properties are unchecked.", "properties": {"barrier for holes": {"bar": "missed, with an error in a change of 0.63 eV, where 0.5 was allowed and predicting no change gives 1.03", "least_change_taken_as_resolved": "0.65 eV"}}, "failed": {"barrier for electrons": "an error in a change of 1.63 eV, against a bar of 0.50 and 1.60 for predicting no change"}}, "known_limit": "Against 12 measured cases on GaN and SiC, ten of this method's conduction edges were within about 0.8 eV, as often high as low. MgO's was about 3 eV too low, and that of an oxide of Al and Ti 1.5 eV too high. So a change in the barrier for electrons between insulators was no better than predicting none.", "caveats": ["By our own rule, a cell is partly crystallised if its cations' strongest Bragg peak is over half a perfect crystal's. Glassy ones have 0.15 to 0.4 of it, and some lie between.", "The hybrid's gaps of these glasses can miss those of real films by about 2 eV either way. Silica's is 9.9 eV against a measured 8.9 (Afanas'ev and Stesmans, 2000), and MgO's barriers on GaN are 2.3 eV for holes and 0.1 for electrons, against a measured 1.2 and 2.8 (Supardan and colleagues, 2019)."], "quench_ps": 14.4, "partly_crystallised": false, "density_g_cm3": 2.591, "optical_permittivity_zz": 2.202, "gap_ev": {"r2scan": 5.559, "hse06": 6.74, "dielectric_dependent_pbe0": 9.739, "dielectric_dependent_pbe0_with_vibrations": 8.566}, "cations": {"Hf": {"anions_around": 6.667, "median_bond_angstrom": 2.128}, "P": {"anions_around": 4.0, "median_bond_angstrom": 1.56}}, "largest_force_left_ev_angstrom": 0.386, "structure_from_learned_potential": {"lattice_angstrom": [[12.325, 0.0, 0.0], [0.0, 12.325, 0.0], [0.0, 0.0, 12.325]], "sites_fractional": [["O", 0.126, 0.8297, 0.7369], ["Hf", 0.651, 0.6663, 0.5824], ["P", 0.1648, 0.936, 0.4195], ["O", 0.9209, 0.6218, 0.6811], ["P", 0.7715, 0.4813, 0.1148], ["O", 0.5602, 0.5403, 0.5287], ["P", 0.0026, 0.1549, 0.9534], ["O", 0.5655, 0.4957, 0.928], ["O", 0.8571, 0.1866, 0.5588], ["O", 0.5057, 0.7168, 0.673], ["O", 0.1178, 0.378, 0.7778], ["P", 0.7984, 0.2673, 0.6487], ["O", 0.8339, 0.3834, 0.3802], ["O", 0.7468, 0.0198, 0.4872], ["O", 0.8564, 0.8986, 0.7729], ["O", 0.9274, 0.2595, 0.9395], ["O", 0.1701, 0.0769, 0.7067], ["O", 0.034, 0.1272, 0.2353], ["Hf", 0.1001, 0.6759, 0.38], ["P", 0.4509, 0.7617, 0.573], ["P", 0.1979, 0.2288, 0.4345], ["P", 0.8071, 0.8683, 0.1021], ["O", 0.227, 0.1865, 0.5523], ["O", 0.7227, 0.6423, 0.7273], ["O", 0.1227, 0.8215, 0.441], ["O", 0.6243, 0.9229, 0.3009], ["O", 0.7233, 0.5696, 0.0413], ["P", 0.0104, 0.1077, 0.356], ["P", 0.2463, 0.0673, 0.604], ["O", 0.1952, 0.7866, 0.93], ["O", 0.2929, 0.7063, 0.0829], ["O", 0.7205, 0.2111, 0.7157], ["O", 0.8471, 0.408, 0.0393], ["O", 0.8696, 0.5499, 0.174], ["O", 0.2382, 0.4452, 0.622], ["O", 0.9444, 0.0545, 0.9696], ["P", 0.2037, 0.4703, 0.7567], ["O", 0.7312, 0.2315, 0.0189], ["P", 0.0281, 0.2372, 0.1631], ["P", 0.8369, 0.6218, 0.7717], ["O", 0.2545, 0.9562, 0.3473], ["O", 0.859, 0.7099, 0.8635], ["O", 0.0842, 0.1637, 0.8573], ["O", 0.0396, 0.4362, 0.5651], ["P", 0.8834, 0.837, 0.8686], ["P", 0.7927, 0.1249, 0.4668], ["O", 0.8888, 0.1203, 0.3727], ["O", 0.2136, 0.6737, 0.268], ["O", 0.5056, 0.0026, 0.9853], ["O", 0.3371, 0.785, 0.5556], ["P", 0.1556, 0.4501, 0.529], ["O", 0.7652, 0.5713, 0.4916], ["O", 0.4223, 0.4417, 0.4079], ["O", 0.7401, 0.3528, 0.5649], ["O", 0.9016, 0.2411, 0.1393], ["O", 0.1572, 0.8601, 0.1224], ["O", 0.5364, 0.5614, 0.125], ["O", 0.5397, 0.7647, 0.4877], ["O", 0.8199, 0.8674, 0.976], ["O", 0.6229, 0.3902, 0.4054], ["P", 0.5252, 0.6285, 0.2264], ["O", 0.3047, 0.48, 0.8153], ["O", 0.0056, 0.837, 0.9098], ["P", 0.8301, 0.6681, 0.4514], ["P", 0.2925, 0.6264, 0.1841], ["P", 0.7379, 0.3452, 0.4367], ["O", 0.5834, 0.7043, 0.981], ["O", 0.0465, 0.9917, 0.3806], ["O", 0.7722, 0.7617, 0.5077], ["O", 0.7045, 0.4223, 0.1907], ["O", 0.1678, 0.5517, 0.4597], ["O", 0.5958, 0.7319, 0.2264], ["P", 0.5927, 0.8639, 0.2049], ["P", 0.8801, 0.6661, 0.2193], ["P", 0.532, 0.481, 0.423], ["O", 0.4828, 0.878, 0.1495], ["O", 0.2877, 0.513, 0.1557], ["O", 0.3577, 0.0352, 0.6184], ["O", 0.894, 0.3287, 0.6947], ["O", 0.9963, 0.6848, 0.2475], ["O", 0.717, 0.2162, 0.4178], ["O", 0.1493, 0.9763, 0.8832], ["O", 0.952, 0.6614, 0.4571], ["O", 0.3381, 0.8904, 0.015], ["O", 0.6807, 0.8691, 0.1087], ["P", 0.2406, 0.8201, 0.0493], ["P", 0.1202, 0.8535, 0.8515], ["Hf", 0.9858, 0.4646, 0.7225], ["O", 0.0682, 0.1913, 0.4299], ["O", 0.0761, 0.3303, 0.2153], ["O", 0.1216, 0.5646, 0.7405], ["O", 0.4065, 0.6625, 0.2454], ["O", 0.5682, 0.5681, 0.3283], ["O", 0.0783, 0.1941, 0.0539], ["O", 0.3679, 0.0531, 0.1403], ["P", 0.5933, 0.5872, 0.9963], ["P", 0.8363, 0.2796, 0.0318], ["O", 0.2586, 0.1894, 0.3429], ["O", 0.8575, 0.513, 0.8277], ["P", 0.4258, 0.9773, 0.0695], ["O", 0.8691, 0.9423, 0.1688], ["P", 0.1887, 0.0882, 0.8338], ["O", 0.187, 0.3538, 0.449], ["O", 0.8363, 0.7411, 0.1296], ["O", 0.1679, 0.9914, 0.5358], ["O", 0.2915, 0.1278, 0.8716], ["O", 0.8048, 0.6803, 0.3203]]}, "structure_after_r2scan": {"lattice_angstrom": [[12.06, -0.81, -0.859], [-0.81, 12.118, -0.337], [-0.859, -0.337, 11.61]], "sites_fractional": [["O", 0.146, 0.872, 0.7702], ["Hf", 0.6604, 0.6843, 0.459], ["P", 0.1686, 0.9783, 0.439], ["O", 0.9285, 0.6581, 0.6469], ["P", 0.7534, 0.4691, 0.0516], ["O", 0.5854, 0.5222, 0.4407], ["P", 0.0209, 0.1789, 0.0144], ["O", 0.5293, 0.4496, 0.8045], ["O", 0.8287, 0.1736, 0.6067], ["O", 0.5457, 0.7903, 0.5101], ["O", 0.1042, 0.4237, 0.8025], ["P", 0.7785, 0.2728, 0.6769], ["O", 0.822, 0.3324, 0.4003], ["O", 0.7245, 0.9784, 0.5192], ["O", 0.9002, 0.0004, 0.8085], ["O", 0.9174, 0.2344, 0.9558], ["O", 0.1731, 0.1296, 0.7546], ["O", 0.9711, 0.1817, 0.2789], ["Hf", 0.1604, 0.7032, 0.3671], ["P", 0.449, 0.7691, 0.4087], ["P", 0.187, 0.2684, 0.4837], ["P", 0.8236, 0.8439, 0.0898], ["O", 0.2518, 0.225, 0.5957], ["O", 0.7175, 0.6693, 0.6314], ["O", 0.1259, 0.8558, 0.4296], ["O", 0.6707, 0.7731, 0.2989], ["O", 0.6886, 0.5368, 0.9657], ["P", 0.9916, 0.129, 0.3958], ["P", 0.2508, 0.1087, 0.6563], ["O", 0.2051, 0.8385, 0.9854], ["O", 0.2965, 0.7054, 0.095], ["O", 0.7148, 0.2305, 0.765], ["O", 0.7868, 0.3699, 0.9739], ["O", 0.877, 0.5444, 0.0832], ["O", 0.2411, 0.5275, 0.6871], ["O", 0.998, 0.0666, 0.0494], ["P", 0.1971, 0.5267, 0.8188], ["O", 0.726, 0.1646, 0.0242], ["P", 0.9996, 0.2982, 0.2207], ["P", 0.8289, 0.6713, 0.7102], ["O", 0.271, 0.0225, 0.3972], ["O", 0.8439, 0.7912, 0.7785], ["O", 0.1053, 0.2044, 0.9261], ["O", 0.0404, 0.4872, 0.5814], ["P", 0.8941, 0.8952, 0.8614], ["P", 0.7715, 0.09, 0.5011], ["O", 0.8773, 0.0863, 0.4284], ["O", 0.2427, 0.6078, 0.2657], ["O", 0.5552, 0.0223, 0.211], ["O", 0.3299, 0.7672, 0.4338], ["P", 0.1635, 0.5058, 0.5688], ["O", 0.788, 0.5733, 0.4228], ["O", 0.41, 0.3751, 0.3977], ["O", 0.7026, 0.3196, 0.5686], ["O", 0.8811, 0.3028, 0.1496], ["O", 0.1853, 0.8253, 0.2068], ["O", 0.4984, 0.4592, 0.018], ["O", 0.4777, 0.672, 0.3375], ["O", 0.8176, 0.8822, 0.9626], ["O", 0.6035, 0.326, 0.3703], ["P", 0.4851, 0.5124, 0.1341], ["O", 0.2995, 0.537, 0.902], ["O", 0.0124, 0.866, 0.9244], ["P", 0.8758, 0.6689, 0.406], ["P", 0.2493, 0.5839, 0.139], ["P", 0.7142, 0.2944, 0.436], ["O", 0.5301, 0.6455, 0.9187], ["O", 0.054, 0.0299, 0.3777], ["O", 0.8322, 0.7701, 0.4547], ["O", 0.7096, 0.4367, 0.1562], ["O", 0.1948, 0.5925, 0.4882], ["O", 0.5731, 0.6221, 0.1533], ["P", 0.6181, 0.7481, 0.1767], ["P", 0.9212, 0.6517, 0.1642], ["P", 0.5199, 0.4196, 0.3728], ["O", 0.5193, 0.8135, 0.14], ["O", 0.1535, 0.5215, 0.0638], ["O", 0.3599, 0.0784, 0.6952], ["O", 0.8797, 0.3619, 0.7088], ["O", 0.0409, 0.6547, 0.2101], ["O", 0.69, 0.1591, 0.4254], ["O", 0.1744, 0.0239, 0.9361], ["O", 0.9996, 0.6623, 0.4233], ["O", 0.3611, 0.9118, 0.1335], ["O", 0.7003, 0.774, 0.0856], ["P", 0.2546, 0.8196, 0.1134], ["P", 0.1342, 0.8985, 0.8896], ["Hf", 0.9755, 0.514, 0.7325], ["O", 0.0547, 0.2166, 0.4941], ["O", 0.0476, 0.3931, 0.2995], ["O", 0.1178, 0.619, 0.8105], ["O", 0.365, 0.5333, 0.138], ["O", 0.516, 0.4411, 0.2337], ["O", 0.072, 0.2657, 0.1242], ["O", 0.459, 0.8776, 0.3296], ["P", 0.5498, 0.53, 0.904], ["P", 0.8141, 0.2556, 0.0227], ["O", 0.2075, 0.2323, 0.3696], ["O", 0.8379, 0.5823, 0.7981], ["P", 0.4822, 0.9189, 0.2111], ["O", 0.8571, 0.9249, 0.1875], ["P", 0.2072, 0.1441, 0.8919], ["O", 0.196, 0.3937, 0.5148], ["O", 0.8998, 0.7469, 0.0791], ["O", 0.1614, 0.0245, 0.5706], ["O", 0.3177, 0.1991, 0.9399], ["O", 0.8466, 0.6705, 0.257]]}, "run_times": ["r²SCAN and HSE06 on the channel's crystal in our DFT code (8 atoms): 8 s on 16 vCPUs (Intel Xeon).", "melt, quench and vibrations of the glass with PET-MAD, 6 runs (107 atoms): 2,508 to 2,619 s each on 4 vCPUs (AMD EPYC).", "r²SCAN relaxation of the glass in our DFT code, 6 runs (107 atoms): 429 to 899 s each on 16 vCPUs (AMD EPYC, Intel Xeon).", "levels of the glass in our DFT code, once with HSE06 and twice with dielectric-dependent PBE0, 6 runs (107 atoms): 278 to 500 s each on 16 vCPUs (AMD EPYC, Intel Xeon).", "melt and quench of the insulator on the channel with PET-MAD, 10 runs (280 atoms): 971 to 2,320 s each on 16 vCPUs (AMD EPYC).", "r²SCAN relaxation of the stack in our DFT code, 10 runs (376 atoms): 467 to 930 s each on 16 vCPUs (Intel Xeon)."]}